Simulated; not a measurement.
{"material": "amorphous SiO₂/largely crystalline HfO₂ with an oxide layer of 50% Ge and 50% Li, at 3.6×10¹⁴ cations/cm²", "family": "thinner and thicker dipole layers between amorphous silica and largely crystalline hafnia", "design": {"dopant": "Li", "codopant": "Ge", "share": 50, "cations": 4}, "added_cations_1e14_per_cm2": {"Ge": 1.81, "Li": 1.81}, "method": "Learned potentials made this structure. NEP89 quenched the two films, and PET-MAD relaxed them, and then, with every mass set to 25 u, melted the middle of the stack at 5000 K, held it at 3200 K for 4.5 ps, cooled it to 1400 K in 9 ps and then to 100 K, and relaxed it. r²SCAN at 500 eV (PAW, Γ point, dipole correction) then relaxed it for up to 12 steps, towards 0.12 eV/Å. Atoms tagged 0 stayed where the potentials put them, and those tagged 2 moved as one body. The undoped stacks' and crystalline oxides' values were calculated beforehand in the DFT code, with the same PAW files. A threshold shift is the vacuum step of a blank, which is the same stack with a layer of HfO₂, less this stack's. The blank's layer has as many cations as this one. What HSE06 adds to the blank is taken from a blank with eight. No cell was tested for whether bonds still join the silica to the hafnia.", "check_against_measurements": "At this dose the method failed its check. With La, Al and Y, mean shifts from the blank were 0.165 V off, where predicting no shift gives 0.166, though the three came out in the measured order. From the stack with no layer, which wasn't the check's zero, they were 0.05 V off. The measured values were interpolated or scaled from other doses, and the other elements and quantities are unchecked at this one. No measured shift was compared for Ge. No measured shift was compared for Li.", "limits": "There is no silicon channel, gate metal or fixed charge, and the layer was put at the interface by hand. The potentials have no explicit long-range electrostatics. PET-MAD's energies favour large dipoles more than r²SCAN's do, so it probably exaggerates differences between layers. The slab's free faces can set its gap. The melt's height is fixed by an assumed volume for each oxide, which the added thickness mostly repeats.", "note": "This is one small glass. Its step scatters from glass to glass by 0.6 to 1.2 V, depending on the layer, so only the mean of many is a prediction. A state's shares are as the DFT code divides it among the atoms, and another division would give other shares.", "zero_of_the_shifts": "The blank only adds HfO₂ to HfO₂, which should shift nothing, yet its vacuum step lies 0.21 ± 0.05 V from that of the stack with no layer, for an unknown cause. So the zero of these shifts is unsure by about that much, and those from the blank were mostly more negative than the measured ones.", "threshold_shift_of_all_cells_V": {"mean": -0.476, "standard_error": 0.076, "cells": 126, "mean_from_the_stack_with_no_layer": -0.257}, "r2SCAN": {"vacuum_step_hafnia_less_silica_eV": -1.732, "slab_gap_eV": 3.287, "highest_filled_state_shares": {"O": 0.93, "Si": 0.05, "Hf": 0.0, "Ge": 0.0, "Li": 0.02}, "lowest_empty_state_shares": {"O": 0.41, "Si": 0.0, "Hf": 0.59, "Ge": 0.0, "Li": 0.0}, "threshold_shift_V": 0.733, "largest_force_left_eV_per_angstrom": 0.301, "dopants": {"Ge": {"effective_coordination_number": 3.99, "oxygen_bond_angstrom": 1.755, "share_of_its_oxygens_on_Si": 0.5, "share_of_its_oxygens_on_Hf": 0.5}, "Li": {"effective_coordination_number": 3.27, "oxygen_bond_angstrom": 1.954, "share_of_its_oxygens_on_Si": 0.71, "share_of_its_oxygens_on_Hf": 0.71}}, "Si_O_Si_bridges": 42, "oxygens_on_one_Si": 12, "O_O_bonds": 0}, "structure_from_the_learned_potentials": {"cell_angstrom": [10.5, 10.5, 27.0], "elements": "O O Si O O O O Si Si O O Si O O O Si O O Si Si Si O O Si O O O Si O O Si Si O O O O O Si Si O O O Si Si O O Si O O Si O O O O O O O O O Si O Si Si O O O O Si Si O O Si O Hf O Hf O Hf Hf O O Hf Hf O O O O Hf O O O O O O O Hf O Hf O Hf O Hf O O Hf O O Hf O O O Hf O Hf O O O O O Hf O O O Hf O O O O Hf Hf O Hf Hf Hf O O O Hf O O O O O Hf O Ge O O Li O Ge O Li", "tags": "011101000101001110010010000011001100010010101110111010100001101011110111112211121121222211222112111112122111222222221111121112121221121222211222111111111", "positions_angstrom": [[2.293, 9.936, 7.027], [7.92, 0.568, 9.946], [5.753, 7.196, 11.922], [2.626, 5.948, 10.318], [10.026, 10.475, 7.232], [9.406, 6.998, 14.27], [7.614, 9.796, 5.923], [3.198, 8.731, 6.433], [0.568, 2.601, 8.5], [4.56, 0.411, 13.018], [9.346, 1.275, 5.135], [4.351, 10.045, 11.636], [1.461, 1.271, 8.508], [9.196, 4.045, 5.267], [6.066, 3.301, 12.246], [6.869, 5.887, 9.523], [6.9, 7.32, 13.103], [6.15, 9.936, 8.079], [1.002, 10.329, 7.927], [6.844, 3.502, 13.659], [3.392, 6.002, 7.309], [3.493, 7.612, 7.585], [10.089, 2.574, 14.701], [0.441, 7.893, 5.632], [5.853, 1.203, 6.117], [0.282, 7.858, 7.274], [1.754, 5.787, 7.375], [6.083, 5.442, 6.574], [8.351, 5.54, 9.824], [5.335, 0.178, 10.494], [0.398, 6.431, 8.084], [9.341, 2.633, 6.056], [5.967, 4.611, 9.999], [3.75, 3.703, 10.815], [2.081, 8.043, 5.36], [0.166, 2.857, 6.958], [4.703, 9.292, 5.951], [2.931, 4.484, 9.63], [6.062, 10.117, 6.462], [10.09, 9.16, 5.051], [7.803, 4.868, 13.651], [6.029, 2.026, 8.578], [2.892, 7.868, 15.14], [9.2, 10.286, 5.827], [1.132, 9.313, 9.178], [1.519, 3.737, 9.214], [1.319, 9.593, 10.748], [9.614, 5.577, 7.489], [0.011, 0.067, 11.005], [5.184, 4.31, 11.335], [9.839, 2.35, 9.592], [6.267, 6.156, 8.017], [5.026, 5.72, 12.222], [4.55, 5.86, 6.108], [2.782, 10.196, 11.164], [10.116, 6.56, 5.121], [7.469, 5.895, 5.801], [5.995, 3.833, 6.578], [8.076, 2.392, 7.036], [6.375, 0.551, 9.296], [4.76, 8.494, 11.989], [9.087, 5.544, 5.912], [9.318, 1.132, 10.621], [3.85, 4.76, 8.279], [1.29, 8.133, 11.474], [0.802, 5.678, 12.227], [6.349, 7.173, 10.436], [1.263, 6.582, 10.969], [6.465, 2.39, 7.06], [9.08, 1.875, 12.045], [0.297, 6.537, 9.663], [7.865, 6.45, 14.117], [6.257, 4.687, 18.32], [8.018, 0.329, 17.844], [4.498, 0.577, 19.939], [7.99, 1.839, 21.518], [0.642, 9.937, 16.175], [0.932, 6.187, 17.784], [2.754, 3.472, 16.282], [6.236, 2.99, 21.947], [4.33, 4.935, 16.374], [6.151, 8.451, 16.458], [9.736, 4.424, 20.416], [9.758, 9.86, 18.395], [4.497, 5.827, 19.934], [9.743, 0.548, 21.892], [0.986, 0.582, 19.935], [4.492, 7.086, 21.515], [7.538, 2.119, 14.157], [7.2, 6.786, 15.622], [9.745, 8.24, 21.945], [7.993, 8.555, 20.132], [4.495, 8.554, 20.127], [6.141, 9.792, 18.229], [1.359, 7.392, 15.627], [4.491, 1.839, 21.518], [4.266, 2.601, 17.449], [4.194, 6.22, 17.891], [7.989, 9.388, 16.342], [6.002, 3.522, 16.726], [5.698, 3.759, 14.749], [0.987, 1.839, 21.517], [5.058, 10.236, 15.898], [0.987, 3.306, 20.126], [0.989, 7.09, 21.512], [2.784, 10.374, 18.166], [9.348, 10.229, 14.131], [9.902, 3.36, 16.528], [6.246, 0.548, 21.89], [4.49, 3.301, 20.124], [2.739, 5.797, 21.878], [9.743, 9.676, 20.419], [7.986, 5.832, 19.935], [2.738, 4.42, 20.413], [7.987, 3.305, 20.128], [0.981, 5.83, 19.932], [1.236, 2.453, 17.159], [2.548, 7.276, 18.109], [6.187, 7.158, 17.927], [9.789, 8.723, 15.526], [2.836, 9.344, 14.514], [2.74, 8.237, 21.944], [9.403, 1.687, 17.459], [4.583, 0.68, 17.75], [9.77, 4.742, 18.282], [6.24, 5.797, 21.891], [0.832, 4.876, 16.127], [6.24, 8.238, 21.949], [1.325, 5.687, 14.17], [6.246, 9.672, 20.421], [7.998, 0.581, 19.937], [0.865, 0.539, 17.751], [8.005, 5.909, 17.716], [6.238, 4.424, 20.418], [8.019, 4.264, 16.474], [9.738, 2.991, 21.945], [2.74, 0.548, 21.886], [7.992, 7.087, 21.52], [2.739, 2.988, 21.943], [3.033, 6.732, 13.984], [9.617, 7.155, 17.228], [0.992, 8.556, 20.122], [9.736, 5.798, 21.888], [2.743, 9.672, 20.418], [3.172, 1.595, 15.384], [9.128, 1.42, 13.78], [4.212, 7.688, 16.129], [6.594, 1.698, 17.352], [4.281, 5.154, 14.26], [2.602, 4.719, 18.209], [3.879, 0.245, 14.617], [2.535, 4.184, 14.383], [9.287, 4.245, 10.484]]}, "structure_after_r2SCAN": {"cell_angstrom": [10.5, 10.5, 27.0], "elements": "O O Si O O O O Si Si O O Si O O O Si O O Si Si Si O O Si O O O Si O O Si Si O O O O O Si Si O O O Si Si O O Si O O Si O O O O O O O O O Si O Si Si O O O O Si Si O O Si O Hf O Hf O Hf Hf O O Hf Hf O O O O Hf O O O O O O O Hf O Hf O Hf O Hf O O Hf O O Hf O O O Hf O Hf O O O O O Hf O O O Hf O O O O Hf Hf O Hf Hf Hf O O O Hf O O O O O Hf O Ge O O Li O Ge O Li", "tags": "011101000101001110010010000011001100010010101110111010100001101011110111112211121121222211222112111112122111222222221111121112121221121222211222111111111", "positions_angstrom": [[2.293, 9.936, 7.027], [7.838, 0.553, 9.938], [5.455, 7.279, 11.833], [2.543, 5.961, 10.336], [10.026, 10.475, 7.232], [9.034, 7.03, 14.156], [7.614, 9.796, 5.923], [3.198, 8.731, 6.433], [0.568, 2.601, 8.5], [4.246, 0.563, 12.918], [9.346, 1.275, 5.135], [4.159, 10.14, 11.553], [1.461, 1.271, 8.508], [9.196, 4.045, 5.267], [5.865, 3.302, 12.157], [6.768, 6.022, 9.558], [6.597, 7.423, 13.003], [6.15, 9.936, 8.079], [1.002, 10.329, 7.927], [6.499, 3.563, 13.611], [3.392, 6.002, 7.309], [3.493, 7.612, 7.585], [9.736, 2.73, 14.556], [0.441, 7.893, 5.632], [5.853, 1.203, 6.117], [0.282, 7.858, 7.274], [1.754, 5.787, 7.375], [6.083, 5.442, 6.574], [8.245, 5.877, 9.996], [5.225, 0.206, 10.461], [0.398, 6.431, 8.084], [9.341, 2.633, 6.056], [5.935, 4.685, 9.996], [3.661, 3.704, 10.747], [2.081, 8.043, 5.36], [0.166, 2.857, 6.958], [4.703, 9.292, 5.951], [2.861, 4.513, 9.591], [6.062, 10.117, 6.462], [10.09, 9.16, 5.051], [7.442, 4.936, 13.607], [6.029, 2.026, 8.578], [2.397, 7.964, 14.885], [9.2, 10.286, 5.827], [1.038, 9.307, 9.169], [1.46, 3.78, 9.193], [1.166, 9.626, 10.73], [9.614, 5.577, 7.489], [-0.129, 0.08, 11.019], [5.061, 4.363, 11.261], [9.822, 2.301, 9.534], [6.267, 6.156, 8.017], [4.795, 5.77, 12.138], [4.55, 5.86, 6.108], [2.611, 10.283, 11.07], [10.116, 6.56, 5.121], [7.469, 5.895, 5.801], [5.995, 3.833, 6.578], [8.076, 2.392, 7.036], [6.319, 0.554, 9.291], [4.484, 8.583, 11.973], [9.087, 5.544, 5.912], [9.218, 1.179, 10.574], [3.85, 4.76, 8.279], [1.179, 8.16, 11.465], [0.459, 5.68, 12.053], [6.022, 7.285, 10.342], [1.179, 6.624, 10.943], [6.465, 2.39, 7.06], [8.896, 1.955, 11.964], [0.231, 6.539, 9.642], [7.484, 6.518, 14.028], [5.648, 4.894, 18.121], [7.39, 0.479, 17.62], [3.865, 0.801, 19.728], [7.357, 2.062, 21.307], [0.165, 10.013, 16.024], [0.367, 6.381, 17.601], [2.172, 3.642, 16.227], [5.603, 3.214, 21.736], [3.778, 5.074, 16.171], [5.642, 8.588, 16.258], [9.103, 4.648, 20.204], [9.138, 10.038, 18.188], [3.864, 6.05, 19.722], [9.11, 0.772, 21.681], [0.353, 0.806, 19.723], [3.859, 7.31, 21.304], [7.214, 2.204, 14.118], [6.777, 6.886, 15.501], [9.112, 8.463, 21.734], [7.36, 8.778, 19.92], [3.861, 8.777, 19.915], [5.524, 9.956, 18.003], [0.877, 7.511, 15.409], [3.857, 2.062, 21.307], [3.675, 2.811, 17.385], [3.651, 6.403, 17.67], [7.454, 9.523, 16.144], [5.412, 3.668, 16.574], [5.246, 3.825, 14.582], [0.354, 2.063, 21.306], [4.597, 10.282, 15.666], [0.354, 3.53, 19.914], [0.356, 7.313, 21.3], [2.173, 10.518, 18.001], [8.927, 10.329, 13.999], [9.325, 3.508, 16.357], [5.613, 0.772, 21.678], [3.856, 3.524, 19.912], [2.106, 6.021, 21.666], [9.109, 9.9, 20.207], [7.352, 6.056, 19.723], [2.105, 4.643, 20.202], [7.354, 3.529, 19.916], [0.348, 6.054, 19.72], [0.647, 2.598, 17.043], [1.996, 7.447, 17.896], [5.615, 7.33, 17.745], [9.296, 8.839, 15.377], [2.364, 9.435, 14.22], [2.107, 8.46, 21.732], [8.788, 1.798, 17.15], [3.934, 0.848, 17.432], [9.177, 4.918, 18.086], [5.607, 6.021, 21.68], [0.264, 5.026, 15.977], [5.607, 8.462, 21.737], [0.806, 5.758, 14.048], [5.612, 9.896, 20.21], [7.365, 0.805, 19.725], [0.266, 0.678, 17.564], [7.43, 6.066, 17.516], [5.605, 4.647, 20.206], [7.436, 4.377, 16.337], [9.104, 3.214, 21.734], [2.107, 0.771, 21.674], [7.358, 7.31, 21.308], [2.106, 3.212, 21.732], [2.527, 6.778, 13.775], [9.076, 7.332, 17.068], [0.359, 8.78, 19.91], [9.103, 6.022, 21.676], [2.11, 9.896, 20.207], [2.809, 1.548, 15.484], [8.798, 1.531, 13.669], [3.696, 7.795, 15.894], [5.95, 1.826, 17.119], [3.771, 5.166, 14.087], [2.008, 4.906, 18.006], [3.425, 0.314, 14.431], [1.998, 4.234, 14.297], [9.52, 5.009, 10.809]]}, "run_times": ["melt and quench of 2 cells with the learned potential PET-MAD, 64 runs (153 atoms): 1,897 to 5,195 s each on 4 vCPUs (AMD EPYC, Intel Xeon).", "r²SCAN relaxation, 127 runs (153 atoms): 91 to 842 s each on 16 vCPUs (AMD EPYC, Intel Xeon).", "HSE06 single point, 4 runs (153 atoms): 380 to 517 s each on 16 vCPUs (AMD EPYC)."]}